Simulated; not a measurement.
{"formula": "Hg2TcF6", "space_group": "P-1", "property": "magnetic ordering temperature, exchange couplings and magnons", "method": {"name": "r²SCAN fit to collinear orders' energies, with a classical Monte Carlo", "program": "The DFT code and UppASD 6.0.2", "known_error": "On insulators in our tests, it came within a quarter of the measured ordering temperature for 8 of 17, and was mostly too high."}, "notes": ["These values belong to the calculated collinear order, which may well not be the real one, and another order would have others.", "The couplings are from the energies of collinear orders, with the relaxed crystal held. 17 runs were made, in cells of up to 72 atoms. The k-meshes have 8 to 18 points.", "The Curie–Weiss temperature is much rougher than an ordering temperature, and can have the wrong sign where couplings compete.", "With the same couplings, quantum spins S would have mean-field and Curie–Weiss temperatures (S + 1)/S times as large as these classical ones.", "The values leave out spin–orbit coupling.", "The remaining notes are on the crystal's structure and ground state.", "r²SCAN can choose the wrong magnetic order, or give one to a crystal that really has none."], "caution": "Some of these results are doubtful; see the notes after them.", "values": {"neel_temperature_K": null}, "structure": {"cell": {"a": 4.99, "b": 5.192, "c": 5.89, "alpha": 101.87, "beta": 100.11, "gamma": 95.6}, "sites": [["Hg", "2i", 0.422, 0.383, 0.6503], ["Tc", "1a", 0, 0, 0], ["F", "2i", 0.0738, 0.668, 0.8231], ["F", "2i", 0.2038, 0.9402, 0.2921], ["F", "2i", 0.3295, 0.1945, 0.9391]], "relaxed_in": "r²SCAN", "starting_structure": "a calculated one from the Alexandria database"}, "ground_state": {"method": "r²SCAN", "program": "dft", "energy_above_hull_meV_per_atom": 0, "magnetic_order": "antiferromagnetic", "kind_of_order_is_decided_in_this_method": false}, "notes_on_the_results": {"notes": ["The fit is too poor for any of the figures below to be given as a value. Such a misfit comes from couplings of more than two spins, from orbitals that are filled differently in different orders, or from longer couplings than could be fitted.", "They are fitted to E = −Σ J e·e over pairs of unit vectors, so a positive J favours parallel spins. There are 7 couplings, out to 7.7 Å, which take in those of longer bonds. Of the couplings, 4 are too small to tell from none, and taken as none. The fit has no separate term for one bond within that reach, at 7.54 Å, so its coupling is either missing or taken in by others. The fit misses the energies by 0.15 meV per spin, where those energies span 1.3 meV per spin. The spins are Tc 3.0 μB, by the orders' net moments.", "The chief couplings in meV, each with the first atom's number of such neighbours and how their spins lie: Tc–Tc −0.27 (2 at 4.99 Å, parallel), −0.23 (2 at 5.89 Å, half opposed), −0.10 (2 at 6.84 Å, half opposed).", "All of one atom's couplings add up to: Tc −0.55 meV. In such a sum each counts as positive where it favours this order. In the model, parallel spins lie 0.33 meV per spin above this order, with the structure held.", "Cooled in UppASD, the model ends in another collinear order, 0.88 meV per spin below this order. In that state the Tc–Tc pairs at 4.99 Å that are parallel in this order have a mean cosine of −1.00, and the Tc–Tc pairs at 5.89 Å that are parallel in this order have a mean cosine of −1.00.", "In a classical Monte Carlo (UppASD) the cooled state orders at 3.2 K, against 4.7 K in mean field. That state isn't the collinear order that was calculated. The Curie–Weiss temperature is −4.7 K for these classical spins.", "The remaining notes are on the crystal's structure and ground state.", "The crystal's relaxation began in space group C2/m with 9 atoms in the primitive cell, and didn't keep that symmetry.", "The pattern of the opposed spins is in doubt, since the order that was lowest in rougher runs seems to lack a change of structure by which the ground state gained.", "Without a U, the gap in r²SCAN of a compound with moments on an open d shell can be several times too narrow."]}, "run_times": {"this_property": ["r²SCAN single point, 17 runs (spin-polarised): from 15 s (36 atoms, 18 k-points) to 88 s (72 atoms, 12 k-points) on 16 vCPUs, summing to 16 min.", "UppASD, classical Heisenberg Monte Carlo temperature scan with the model's ground state (4 spins and 12 couplings per cell, supercells of some thousands of spins): 45 s on 16 vCPUs (AMD EPYC).", "Together these used 4.4 vCPU-hours."]}}